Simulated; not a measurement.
{"formula": "ZrNiSb", "space_group": "Pnma", "property": "Mössbauer parameters", "of": {"nucleus": "121Sb"}, "method": {"name": "r²SCAN", "program": "dft", "known_error": "In our tests its isomer shifts missed 16 measured ones by 0.5 mm/s on average, and its quadrupole couplings missed 83 measured ones of various elements, three of them Sb's, by 10% in the median."}, "notes": ["The parameters are for atoms at rest. Velocities are for the γ ray of 37.13 keV. The coupling is eQVzz, for the ground level's tabulated quadrupole moment Q of −543 mb (Stone, IAEA, INDC(NDS)-0833, 2021).", "The isomer shift is against InSb, from the density at the nucleus by a straight line that is fitted to the measured shifts of 16 sites. In our tests that line put InSb itself at +0.47 mm/s, and not at zero. How well it ranks similar crystals hasn't been tested.", "Spin–orbit coupling is left out, which can move the gradients at and beside Sb. In our tests it moved some heavy elements' by next to nothing, and Bi's in Bi₂Se₃ by over half."], "values": {"sites": {"Sb": {"isomer_shift_mm_per_s": 2.93, "quadrupole_coupling_mm_per_s": -4.06, "Vzz_1e21_V_per_m2": 9.26, "asymmetry": 0.13, "Vzz_axis": "at 62° to its shortest bond (to Ni)"}}}, "structure": {"cell": {"a": 6.757, "b": 4.154, "c": 7.609}, "sites": [["Zr", "4c", 0.0002, 0.25, 0.1935], ["Ni", "4c", 0.3196, 0.25, 0.9112], ["Sb", "4c", 0.2064, 0.25, 0.5923]], "relaxed_in": "r²SCAN", "starting_structure": "a calculated one from the Materials Project"}, "ground_state": {"method": "r²SCAN", "program": "dft", "energy_above_hull_meV_per_atom": 42, "magnetic_order": "none"}, "notes_on_the_results": {"notes": ["By Löwdin's projections, Sb's valence shell holds 1.48 s and 3.79 p electrons, of which the p orbital along the axis of Vzz holds 1.22 electrons, and the two across it 1.29 each on average. These counts move charge from anions to cations, so they compare only between sites with like neighbours, and to about 0.03 electron. In our tests an imbalance of under 0.2 electron followed the gradient poorly. In a few test crystals an s electron was worth about −19 mm/s of shift, and a p electron +1."]}, "run_times": {"this_property": ["r²SCAN single point with electric field gradients, 2 runs (12 atoms): 14 s (432 k-points) and 18 s (896 k-points) on 16 vCPUs (AMD EPYC).", "r²SCAN single point (12 atoms, 432 k-points): 22 s on 16 vCPUs (Intel Xeon).", "Together these used 14 vCPU-minutes."]}}